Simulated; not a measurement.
{"film": "amorphous Hf₂Si₂O₅N₂", "guest": "Ni", "method": "Plane-wave PAW DFT in our DFT code, at Γ, in fixed periodic cells with one added atom of the guest. Many starts were proposed by a learned potential, and r²SCAN found every structure here, with a cutoff of 330 eV, coarse grids and a held total spin. Energies are single points at those structures, with a free spin and the program's search for lower electronic states, in r²SCAN, r²SCAN+rVV10 and PBEsol at 570 eV, and in HSE06 and DD-PBE0 at 510 eV. (The cutoffs are smooth, and the program's warnings quote their upper ends, 10% higher.) Another method may prefer another site, spin or path than r²SCAN's. DD-PBE0 is PBE0 with 1/ε∞ of exact exchange, here 0.27. A full shell with a wide gap was tested for a magnetic state only in r²SCAN. There is no spin–orbit coupling, and no thermal or zero-point term. A cell's highest filled and lowest empty Kohn–Sham levels are given where they lie at the guest, shifted for its images, which can put them outside the gap.", "cells": "The film is modelled by 6 periodic cells, with no surface, which were chosen from 12 for a low energy, a wide gap and few dangling bonds. First the learned potential PET-MAD-S 1.6 quenched them from the melt at a median rate of about 70 K/ps, with springs to keep hot anions from pairing. r²SCAN, in an earlier build of our DFT code, then aged each by keeping whichever of over 100 local disturbances lowered it, and r²SCAN+rVV10 relaxed it to zero stress. This record uses 2 of them.", "check_against_measurements": "We found no measured energy of solution or charge level to check these against. Ten ions' bonds in silica, two silicate glasses and As₂Se₃ were a mean of 3.7% from those in X-ray absorption, and mostly too long, which missed our mark of 3%. The measured ions have compensating charges nearby, which these lack, and six are in a glass of another composition.", "known_errors": "Cells scatter by a median 0.14 eV, and in 10 trials another seed's first search moved the stablest energy by a mean of 0.15 eV (each about 6% of a typical one), and at worst by 0.65 eV. In cells four times as large, 9 energies at charge +1 moved by a mean of 0.02 eV (about 1%), 16 at +2 by 0.10 eV (2%), and 10 at higher charges by 0.25 eV (5%), and at worst by 0.53 eV. About a tenth of charged sites have a potential that is centred away from the guest, and can be further off. VASP's r²SCAN, at the same structures, differed from 21 energies of solution by a mean of 0.04 eV (1.5%). A search twice as hard found a site over 0.1 eV lower for 16 of 81 charges, and ended that much higher for 3. Real films have rarer and deeper sites, and other defects, than a few small cells do, and their density may differ.", "film_alone": {"atoms_in_a_cell": {"Hf": 20, "N": 20, "O": 50, "Si": 20}, "density_g_per_cm3": 6.31, "r²SCAN_permittivity_at_Γ_as_a_median_of_three_cells": {"static": 11.9, "optical": 3.76}, "gap_at_Γ_eV": {"r²SCAN": 3.48, "r²SCAN+rVV10": 3.44, "PBEsol": 3.03, "HSE06": 4.38, "DD-PBE0": 5.3}}, "definitions": "An energy of solution is that of moving one atom from its own crystal (ferromagnetic fcc Ni, relaxed in each semilocal method on a dense mesh), or from the vacuum, to the lowest site found in a cell. Any electrons go to or from the middle of that method's gap. A real contact sets another Fermi level, and each eV higher adds the charge × 1 eV, so a negative energy needn't mean that the metal dissolves. A charge is the whole cell's, and needn't be the guest's oxidation state. Its images are corrected by Kumagai and Oba's scheme. Charges from −1 to +3 were tried. A learned potential relaxed over 100 starts in a cell, in its voids and its bonds, and at each charge r²SCAN relaxed the lowest few and some others. In cell 2 r²SCAN also started from low sites found there for Zn. The guest replaces no atom, so a slow reaction with the film could end lower. A charge has values only if r²SCAN leaves no loose electron, hole or spin in the film in at least half of the cells, though the film's own bonds may take up or give a pair of electrons. A level under 0 or over the gap lies in a band. Two of the film's atoms count as bonded up to 0.33 Å over their covalent radii's sum, unless both are Si, Ge, B or P and they share two or more N, O or C neighbours. A bond is listed as broken or made only if their distance also changes by over 0.5 Å, and a metal's contacts with metals, Si or Ge aren't listed.", "stablest_charge_at_mid-gap": {"r²SCAN": "0", "r²SCAN+rVV10": "0", "PBEsol": "0", "HSE06": "+1", "DD-PBE0": "+2"}, "its_mean_energy_of_solution_eV": {"from_its_crystal": {"r²SCAN": 1.22, "r²SCAN+rVV10": 1.13, "PBEsol": 0.97}, "from_the_free_atom": {"r²SCAN": -3.37, "r²SCAN+rVV10": -3.72, "PBEsol": -4.49, "HSE06": -2.93, "DD-PBE0": -3.0}}, "references'_moments_μB": {"the_free_atom": 2.0, "an_atom_of_its_crystal": {"r²SCAN": 0.7, "r²SCAN+rVV10": 0.7, "PBEsol": 0.6}}, "mean_charge_levels_over_the_valence_edge_eV": {"r²SCAN": {"+3/+2": -0.17, "+2/+1": 1.57, "+1/0": 1.72, "0/−1": 2.95}, "r²SCAN+rVV10": {"+3/+2": -0.16, "+2/+1": 1.59, "+1/0": 1.71, "0/−1": 2.92}, "PBEsol": {"+3/+2": -0.17, "+2/0": 0.91, "0/−1": 2.87}, "HSE06": {"+3/+2": 0.12, "+2/+1": 2.15, "+1/0": 2.89, "0/−1": 3.52}, "DD-PBE0": {"+3/+2": 0.56, "+2/+1": 2.68, "+1/0": 3.47, "0/−1": 3.97}}, "methods_agree_on": {"the_stablest_charge": false, "the_sign_from_its_crystal": true, "the_sign_from_the_free_atom": true}, "by_charge": {"0": {"mean_from_its_crystal_eV": {"r²SCAN": 1.22, "r²SCAN+rVV10": 1.13, "PBEsol": 0.97}, "mean_from_the_free_atom_eV": {"r²SCAN": -3.37, "r²SCAN+rVV10": -3.72, "PBEsol": -4.49, "HSE06": -2.23, "DD-PBE0": -2.15}, "r²SCAN_lowest_sites": {"cell 1": {"film's_bonds_changed": "none", "neighbours_Å": "N 1.85, O 1.90, N 2.44, Hf 2.88", "guest's_Bader_charge_e": 0.15, "cell's_moment_μB": 0, "highest_filled_level": {"over_the_film's_valence_edge_eV": 1.23, "share_on_the_guest": 0.8}}, "cell 2": {"from_its_crystal_eV": 1.12, "film's_bonds_changed": {"broken": {"Hf–O": 3, "Si–O": 1}, "made": {"Hf–O": 1, "Si–O": 1}}, "neighbours_Å": "N 1.92, O 1.95, N 2.25, Hf 2.46, Hf 2.56, Hf 2.77", "guest's_Bader_charge_e": 0.2, "cell's_moment_μB": 0, "highest_filled_level": {"over_the_film's_valence_edge_eV": 1.17, "share_on_the_guest": 0.67}, "lowest_empty_level": {"over_the_film's_valence_edge_eV": 3.32, "share_on_the_guest": 0.27}}}}, "+2": {"mean_from_its_crystal_eV": {"r²SCAN": 1.41, "r²SCAN+rVV10": 1.27, "PBEsol": 2.18}, "mean_from_the_free_atom_eV": {"r²SCAN": -3.18, "r²SCAN+rVV10": -3.58, "PBEsol": -3.28, "HSE06": -2.89, "DD-PBE0": -3.0}, "r²SCAN_lowest_sites": {"cell 1": {"charge_correction_in_that_eV": 0.4, "film's_bonds_changed": {"broken": {"Hf–O": 2, "Hf–N": 1}, "made": {"Hf–O": 4}}, "neighbours_Å": "O 2.01, O 2.02, N 2.02, N 2.05", "guest's_Bader_charge_e": 1.21, "cell's_moment_μB": 2.0, "guest's_Hirshfeld_moment_μB": 1.66, "lowest_empty_level": {"over_the_film's_valence_edge_eV": 1.57, "share_on_the_guest": 0.79}}, "cell 2": {"charge_correction_in_that_eV": 0.44, "film's_bonds_changed": {"broken": {"Hf–O": 1, "Si–O": 1}, "made": {"Si–O": 1}}, "guest's_Bader_charge_e": 1.26, "cell's_moment_μB": 2.0, "guest's_Hirshfeld_moment_μB": 1.63, "highest_filled_level": {"over_the_film's_valence_edge_eV": -0.51, "share_on_the_guest": 0.17}, "lowest_empty_level": {"over_the_film's_valence_edge_eV": 2.22, "share_on_the_guest": 0.78}}}}}, "doubts": ["Some of these results are doubtful; see the notes after them."], "notes_on_the_results": {"doubts": ["At charge +3 in cell 1, in r²SCAN, r²SCAN+rVV10, PBEsol and HSE06, a hole lies in the film, or in a new bond between its anions.", "At charge +3 in cell 1, in DD-PBE0, much of the spin lies in the film, away from the guest."]}, "run_times": ["the guest's starting places, by geometry alone, 2 runs: 8 to 12 s each on 4 vCPUs (AMD EPYC, Intel Xeon).", "relaxations with a learned potential, and not DFT, 20 runs (111 atoms): 6 to 30 s each on one shared H100.", "relaxations at each charge, in r²SCAN at the searches' cutoff, in our DFT code (111 atoms): 217 s on one H200.", "single points in r²SCAN, then r²SCAN+rVV10, then PBEsol, with the search for lower states, in our DFT code, 12 runs (110 to 111 atoms): 100 to 964 s each on 8 vCPUs (AMD EPYC, AMD EPYC 9755).", "single points in HSE06, then DD-PBE0, with the search for lower states, in our DFT code, 2 runs (110 atoms): 17 to 23 s each on one H200.", "relaxations of the film with the guest taken out, in r²SCAN at the searches' cutoff, in our DFT code, 2 runs (110 atoms): 454 to 614 s each on 4 vCPUs (AMD EPYC 9755).", "single points in r²SCAN, with the search for lower states, in our DFT code, 2 runs (110 atoms): 196 to 234 s each on 8 vCPUs (AMD EPYC 9755).", "single points in HSE06, then DD-PBE0, with the search for lower states, in our DFT code, 10 runs (111 atoms): 34 to 64 s each on one H100.", "relaxations at each charge, in r²SCAN at the searches' cutoff, in our DFT code (111 atoms): 367 s on one H100.", "relaxations at each charge, in r²SCAN at the searches' cutoff, in our DFT code, 6 runs (111 atoms): 230 to 2,004 s each on 4 vCPUs (AMD EPYC 9755).", "the free atom in r²SCAN, in our DFT code (1 atoms): 366 s on 8 vCPUs (AMD EPYC).", "the free atom in r²SCAN+rVV10, in our DFT code (1 atoms): 402 s on 8 vCPUs (AMD EPYC).", "the free atom in PBEsol, in our DFT code (1 atoms): 344 s on 8 vCPUs (AMD EPYC).", "the free atom in HSE06, in our DFT code (1 atoms): 171 s on 8 vCPUs (AMD EPYC).", "the free atom in DD-PBE0, in our DFT code (1 atoms): 1,091 s on 8 vCPUs (AMD EPYC).", "the guest's own crystal, relaxed in r²SCAN, in our DFT code (1 atoms): 9 s on 8 vCPUs (AMD EPYC).", "the guest's own crystal, relaxed in r²SCAN+rVV10, in our DFT code (1 atoms): 8 s on 8 vCPUs (AMD EPYC).", "the guest's own crystal, relaxed in PBEsol, in our DFT code (1 atoms): 8 s on 8 vCPUs (AMD EPYC)."]}